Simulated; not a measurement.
{"formula": "SrBiO2I", "space_group": "Cmcm", "property": "lattice thermal conductivity", "of": {"temperature_K": 600}, "method": {"name": "the phonons' Boltzmann equation with three-phonon, four-phonon and isotope scattering, and wave-like tunnelling between branches, on forces from r²SCAN", "program": "The DFT code, phono3py 4.13 and FourPhonon 1.3, with our own scripts for the force constants", "known_error": "In our test of r²SCAN near 300 K on 7 crystals with such strongly damped phonons, it was typically a factor of 1.4 from the measured value, and mostly too low."}, "notes": ["The conductivity is a mean over directions, for the perfect lattice as it is at 0 K, whether or not that survives to this temperature.", "The force constants were fitted to the forces in 128 randomly displaced supercells, with Born charges found by perturbation theory with r²SCAN.", "The strongest bonds set the cubic forces' share, which says little of a loosely held atom.", "The carriers' medians are weighted by the heat that each mode carries, and that of the free path needn't be the product of the other two. These medians follow whichever modes still carry the heat, so more scattering can raise them.", "The carriers' speed along a direction is only its part that way, and the figures that name no direction are of the mean.", "Branches are counted from the lowest at each wavevector.", "The phonons' mesh has 990 wavevectors, and a listed mode's share of the heat is that of all its equivalent wavevectors together. The modes nearest Γ also stand for the longer waves that the mesh misses, so their shares, and those of the lowest frequencies, depend on the mesh. The four-phonon rates are sampled at random, so the lifetime and share of a mode that is scattered mostly that way can be far off.", "Tunnelling between branches is in the conductivity, and is left out of the shares of the heat and of the medians.", "Wavevectors q are in the reciprocal axes of the conventional cell. After ≡ comes the shortest equivalent one.", "The vibrations are calculated without spin–orbit coupling, which can shift them with such heavy atoms.", "The remaining notes are on the crystal's structure and ground state.", "With spin–orbit coupling a gap in r²SCAN is usually too narrow, so it needn't be nearer the real one than the gap without."], "caution": "Some of these results are doubtful; see the notes after them.", "structure": {"cell": {"a": 5.906, "b": 13.7, "c": 5.765}, "sites": [["Sr", "4c", 0, 0.093, 0.25], ["Bi", "4c", 0, 0.427, 0.25], ["O", "8e", 0.27, 0, 0], ["I", "4c", 0, 0.7558, 0.25]], "relaxed_in": "r²SCAN", "starting_structure": "a measured one from the Crystallography Open Database"}, "values": {"conductivity_W_per_m_K": 1.6, "conductivity_by_axis_W_per_m_K": {"a": 1.7, "b": 0.54, "c": 2.5}, "isotopically_pure_conductivity_W_per_m_K": 1.6, "conductivity_in_100_nm_grains_W_per_m_K": 1.4, "conductivity_by_axis_within_one_100_nm_grain_W_per_m_K": {"a": 1.5, "b": 0.45, "c": 2.2}, "frequency_below_which_heat_is_carried_in_100_nm_grains_cm-1": {"50%": 53, "90%": 356}, "percent_of_heat_by_the_lowest_three_branches_in_100_nm_grains": 53, "lattice_thermal_diffusivity_mm2_per_s": 0.93, "isochoric_heat_capacity_MJ_per_m3_K": 1.72, "heat_carriers": {"median_free_path_nm": 7.2, "median_speed_km_per_s": 1.8, "median_lifetime_ps": 4.8, "percent_of_heat_capacity_that_carries_half_the_heat": 3.6}, "heat_carriers_along_the_best_direction": {"median_speed_km_per_s": 1.7, "median_lifetime_ps": 3.7, "percent_of_heat_capacity_that_carries_half_the_heat": 3.2}, "heat_carriers_along_the_worst_direction": {"median_speed_km_per_s": 1.2, "median_lifetime_ps": 11, "percent_of_heat_capacity_that_carries_half_the_heat": 0.39}, "frequency_below_which_heat_is_carried_cm-1": {"50%": 48, "90%": 343}, "percent_of_heat_by_frequency_cm-1": {"0 to 50": 53, "50 to 100": 19, "100 to 150": 4, "150 to 200": 2, "200 to 250": 1, "250 to 300": 4, "300 to 350": 8, "350 to 400": 4, "400 to 450": 2, "over 450": 3}, "percent_of_heat_by_branch": {"1": 15, "2": 23, "3": 21, "4": 2, "5": 2, "6": 2, "7 to 30": 36}, "modes_that_carry_the_most_heat": [{"branch": 3, "at": "q = (0, 0, 1/11)", "equivalent_wavevectors": 2, "frequency_cm-1": 22, "speed_km_per_s": 4.0, "lifetime_ps": 32, "percent_of_heat": 2.3}, {"branch": 3, "at": "q = (1/9, 0, 0)", "equivalent_wavevectors": 2, "frequency_cm-1": 24, "speed_km_per_s": 3.6, "lifetime_ps": 30, "percent_of_heat": 2.2}, {"branch": 3, "at": "q = (1/9, 0, 1/11)", "equivalent_wavevectors": 4, "frequency_cm-1": 30, "speed_km_per_s": 3.5, "lifetime_ps": 20, "percent_of_heat": 2.0}, {"branch": 3, "at": "q = (1/9, 1/5, 1/11)", "equivalent_wavevectors": 8, "frequency_cm-1": 31, "speed_km_per_s": 3.3, "lifetime_ps": 12, "percent_of_heat": 1.8}, {"branch": 3, "at": "q = (1/9, 1/5, 0)", "equivalent_wavevectors": 4, "frequency_cm-1": 26, "speed_km_per_s": 3.4, "lifetime_ps": 14, "percent_of_heat": 1.3}, {"branch": 2, "at": "q = (1/9, 0, 1/11)", "equivalent_wavevectors": 4, "frequency_cm-1": 21, "speed_km_per_s": 2.3, "lifetime_ps": 28, "percent_of_heat": 1.3}, {"branch": 3, "at": "q = (0, 1/5, 1/11)", "equivalent_wavevectors": 4, "frequency_cm-1": 25, "speed_km_per_s": 3.7, "lifetime_ps": 10, "percent_of_heat": 1.1}, {"branch": 3, "at": "q = (0, 1/5, 0)", "equivalent_wavevectors": 2, "frequency_cm-1": 13, "speed_km_per_s": 2.6, "lifetime_ps": 38, "percent_of_heat": 1.0}], "heat_capacity_weighted_anharmonic_linewidth_percent_of_frequency": 5.1, "cubic_forces_at_classical_thermal_displacements_percent_of_harmonic": 23, "four_phonon_percent_of_heat_carrying_phonons_scattering": 19, "tunnelling_percent_of_conductivity": 11}, "ground_state": {"method": "r²SCAN", "program": "dft", "energy_above_hull_meV_per_atom": 0, "magnetic_order": "none"}, "notes_on_the_results": {"notes": ["The conductivity would be 26% higher without four-phonon scattering, and unchanged in the relaxation-time approximation.", "Our own correction for the longest sound waves, which phono3py's mesh samples poorly, gives 6% of the conductivity.", "The grains' walls are taken to scatter every phonon. The conductivity in grains includes 0.18 W/(m K) of tunnelling, which was calculated again with the walls' scattering added to the modes' widths. The values by axis within one grain include tunnelling.", "Tunnelling isn't calculated again for the mean values without four-phonon scattering and with one isotope of each element, but is held at 0.18 W/(m K).", "By the fitted force constants, the lowest optical mode at Γ is 54 cm⁻¹, moving the atoms mostly along a, with 72% of its kinetic energy on I and 17% on Bi; and the lowest mode of the waves that double the cell, at the zone-boundary point q = (1, 0, 0) ≡ (0, 1, 0), is 27 cm⁻¹, moving the atoms mostly along a, with 63% of its kinetic energy on Bi and 28% on Sr. Under 40 cm⁻¹ the fit can be off by tens of cm⁻¹, and can hide a weak instability. A mode can be low because its atoms are heavy, so these shares needn't show which atom is held most loosely.", "At 600 K its phonons are strongly damped. Heat then also shifts their frequencies, which is left out, and can change the value by a third or more.", "A separate calculation of its harmonic spectrum, by frozen waves, found no imaginary mode at its own wavevectors.", "The remaining notes are on the crystal's structure and ground state.", "Without spin–orbit coupling, a wide gap in r²SCAN of an oxide of Bi is typically within about 10% of the measured edge of absorption."]}, "run_times": {"this_property": ["Drawing of randomly displaced supercells: 2 s on 4 vCPUs (AMD EPYC).", "r²SCAN single point, 94 runs: from 9 s (30 atoms, 4 k-points) to 35 s (50 atoms, 4 k-points) on 4 vCPUs (AMD EPYC), summing to 34 min.", "r²SCAN single point, 38 runs: from 9 s (40 atoms, 2×2×2 k-mesh) to 21 s (50 atoms, 9 k-points) on 16 vCPUs (AMD EPYC), summing to 9.2 min.", "r²SCAN DFPT permittivity and Born charges with their ground state (10 atoms, 36 k-points, further k-points of its own for the field's response): 12 s on 16 vCPUs (AMD EPYC).", "phono3py and FourPhonon, phonon Boltzmann transport with three-phonon scattering and randomly sampled four-phonon processes, after a fit of force constants to given forces (10 atoms, 990 three-phonon q-points): 4.3 min on 16 vCPUs (Intel Xeon).", "Together these used 5.9 vCPU-hours."]}}